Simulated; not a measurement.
{"title": "On bare β-Ga₂O₃(010), PCl₃ hands one Cl to one Ga atom, while the rest of it bonds to an O atom", "sort": "barrier of a ligand's transfer to an oxide", "process": "A model of a step in thermal atomic layer etching. Materials and reagents are varied systematically, so this pair needn't be a known or workable etch.", "equation": "O* + PCl₃ → O–PCl₂* + Cl*", "notation": "A star marks what is bound to the surface. Each gas is the one written molecule, though some would condense or form dimers, as those of Al and Ga do strongly.", "surface": "bare β-Ga₂O₃(010). The reacting atom is one of the top Ga atoms, chosen for its low coordination. It starts with 3 O as neighbours. Only paths that hand the ligand to that atom were searched.", "series": [{"series": "On oxides, PCl₃ hands one Cl to a metal atom, while the rest of it bonds to an O atom", "what_changes": "the surface", "here": "bare β-Ga₂O₃(010)"}, {"series": "On bare β-Ga₂O₃(010), a reagent hands one Cl to one Ga atom, while the rest of it bonds to an O atom", "what_changes": "the reagent", "here": "PCl₃"}], "method": {"slab": "The slab was cut from the bulk crystal, with 6 planes, of which the lowest 2 are held. Its back is bare and relaxed. For this record DFT relaxed all but the 40 held atoms of the slab's 120 (Ga₄₈O₇₂), in a periodic cell of 11.59 by 12.21 Å at 104° (1.37 nm²) that is 25 Å high.", "dft": "Plane-wave PAW DFT, with a cutoff of 540 eV (around which the plane waves fade out), the Γ point alone, Gaussian smearing of 0.02 eV and a dipole correction. Each gas is one molecule in a box, at the same cutoff. Structures were converged on r²SCAN+rVV10's own forces, to 0.03 eV/Å unless a doubt says otherwise, by our optimiser, in which a learned potential only chooses the next point. Each energy is then a single point with a search for lower electronic states, magnetic ones included. The values in HSE06-D3(BJ), rev-vdW-DF2, RPBE and ωB97M-V are such single points on r²SCAN+rVV10's structures, and not those methods' own minima or saddles. RPBE has no dispersion term, so can put a state that dispersion binds, as it does a large adsorbed molecule, far too high.", "search": "Paths were searched with the potential PET-MAD (PET-MAD-S 1.6, learned from r²SCAN without spin), with D3(BJ) added. From 24 choices of reacting atoms it relaxed 224 poses with the bonds half made, tried to climb from 39 of them to saddles, and drove the bonds from 20 other starts, and found 11 paths, repeats included. The choices were of these sorts: P goes to a bridging O of the same Ga atom; P goes to a bridging O that isn't bonded to that Ga atom. One of the lowest paths was then tried in DFT. A lower path, or another reaction altogether, may exist. Any barrier between the gas and the path's start wasn't searched for in DFT.", "zero_point_terms": "They are harmonic, from the vibrations of 9 atoms at and around the reacting bonds, with all the others held."}, "known_errors": ["This sort of step hasn't been checked against measurements on surfaces.", "A search with twice the effort and another seed led DFT to a highest saddle or a product over 0.1 eV lower in 8 of 28 repeated cases (by up to 1.19 eV), and to another sort of outcome in 3. On bare oxides alone, it found a lower one in 4 of 7. A finer k-mesh changed 14 cases' energies by 0.003 eV on average (0.4% of their mean size), and by at most 0.01.", "Molecules and crystals passed our check of the changes between like cases, against measured or tabulated enthalpies, which include the vibrations that these energies lack. r²SCAN+rVV10's mean errors, with their shares of the enthalpies' mean size, were 0.17 eV (5%) for 19 sublimations of halides, 0.10 eV (9%) for 13 gaseous dimers and adducts, 0.31 eV (33%) for 9 gas reactions that each exchange two to four F for Cl (half of it from InF₃ alone) and 0.33 eV (35%) for 4 reactions that form gaseous acetylacetonates. In the first two groups its values mostly lie above the enthalpies. On r²SCAN+rVV10's structures the four shares were 4, 8, 50 and 52% in HSE06-D3(BJ); 11, 10, 39 and 46% in rev-vdW-DF2; 43, 42, 41 and 53% in RPBE; 4, 5, 35 and 24% in ωB97M-V.", "Energies are electronic ones, extrapolated to no smearing, with no zero-point, thermal or entropy terms and no spin–orbit coupling. They hold for this slab and coverage, and the slab's size wasn't varied for this case.", "Products in which the halogen has also taken the site of one of the surface's O weren't sought, so the series leave out the few that turned up. "], "reacting_bonds": {"site_and_mechanism": "P goes to a bridging O of the same Ga atom", "bonds_to_form": ["Cl122–Ga104", "P121–O111"], "bonds_to_break": ["P121–Cl122"], "bonds_free_to_break_or_stay": ["O111–Ga104"]}, "outcome": "No barrier was found along this path. DFT followed it downhill to the reacted state. It starts 0.28 eV below the reactants apart, with the gas's nearest atom 3.7 Å from one of the surface's. That took a rough scan of the bonds' lengths out of a shallow minimum, which rose by no more than 0.01 eV. The gas can also stay whole, as the adsorbed complex, and the barrier from that is unknown.", "values": [{"quantity": "barrier from the path's start to its end", "definition": "No saddle was found, in r²SCAN+rVV10. The other methods didn't test that.", "eV": {"r²SCAN+rVV10": 0.0}}, {"quantity": "adsorption energy", "definition": "The energy of the adsorbed complex less that of the reactants apart. It's negative where the gas binds. That state is a chemically bound adduct, with P121–O111 formed. Only places near the reacting sites were searched.", "eV": {"r²SCAN+rVV10": -1.34, "HSE06-D3(BJ)": -1.41, "rev-vdW-DF2": -1.04, "RPBE": 0.07, "ωB97M-V": -1.18}, "agreement": "The slab's 4 methods with dispersion agree on the sign, and span 0.37 eV, or 28% of r²SCAN+rVV10's value. RPBE, without dispersion, has the opposite sign to r²SCAN+rVV10.", "zero_point_term_to_add_eV": {"r²SCAN+rVV10": 0.04}}, {"quantity": "reaction energy", "definition": "The energy of the path's end less that of the reactants apart. It's negative where the step releases energy. The product is the minimum in which this path ends, and may not be the lowest.", "eV": {"r²SCAN+rVV10": -3.48, "HSE06-D3(BJ)": -3.58, "rev-vdW-DF2": -3.03, "RPBE": -1.94, "ωB97M-V": -3.54}, "agreement": "The slab's 4 methods with dispersion agree on the sign, and span 0.55 eV, or 16% of r²SCAN+rVV10's value. RPBE, without dispersion, has the same sign as r²SCAN+rVV10.", "zero_point_term_to_add_eV": {"r²SCAN+rVV10": 0.04}}], "notes": ["A separate search over sites and conformers found no product of this equation alone that lies more than 0.05 eV below this path's."], "states": {"about": "All of these are r²SCAN+rVV10's, unless a key names another method. An atom's number is its place in the cell, and a bonded neighbour is any atom within about 1.3 times the sum of the covalent radii, which at a saddle can be a mere contact. Energies count from the surface before the step, with any arriving gas far away. A slab's gap and edges are those of the whole thin slab at its k-points, surface states and underside included, so they aren't the material's own. Where a molecule has no bound empty level, its LUMO is a state of its box. The dipole is the whole cell's, and is positive where its positive end is on top.", "in_order": [{"state": "the surface before the step", "is": "a minimum", "lengths_Å": {"O111–Ga104": 1.73}, "bonded_neighbours_Å": {"Ga104": "O111 1.73, O116 1.79, O98 1.83", "O111": "Ga104 1.73, Ga85 1.85"}, "bader_charges_e": {"Ga104": 1.85, "O111": -1.24}, "gap_eV": {"r²SCAN+rVV10": 1.92, "HSE06-D3(BJ)": 3.11}, "band_edges_from_the_vacuum_eV": {"r²SCAN+rVV10": {"highest_filled": -6.41, "lowest_empty": -4.48}, "HSE06-D3(BJ)": {"highest_filled": -7.19, "lowest_empty": -4.08}}, "dipole_e_Å": 0.0}, {"state": "the arriving gas", "is": "a molecule of PCl₃", "lengths_Å": {"P121–Cl122": 2.06}, "bonded_neighbours_Å": {"P121": "Cl123 2.06, Cl122 2.06, Cl124 2.06", "Cl122": "P121 2.06"}, "bader_charges_e": {"P121": 1.64, "Cl122": -0.55}, "homo_lumo_gap_eV": {"r²SCAN+rVV10": 5.21, "HSE06-D3(BJ)": 6.04}}, {"state": "the adsorbed complex", "is": "a minimum off the path, the lowest that was found with the gas whole, which may lie at another site", "energy_eV": -1.34, "lengths_Å": {"P121–Cl122": 2.24, "P121–O111": 1.77, "Cl124–Ga104": 2.32}, "bonded_neighbours_Å": {"Ga104": "O116 1.78, O98 1.81, O111 1.86, Cl124 2.32", "O111": "P121 1.77, Ga104 1.86, Ga85 2.04", "P121": "O111 1.77, Cl123 2.03, Cl124 2.22, Cl122 2.24, Ga101 2.50", "Cl122": "P121 2.24", "Cl124": "P121 2.22, Ga104 2.32"}, "bader_charges_e": {"Ga104": 1.89, "O111": -1.38, "P121": 1.69, "Cl122": -0.53, "Cl124": -0.46, "sum over the atoms from the gas": 0.18}, "gap_eV": {"r²SCAN+rVV10": 1.96, "HSE06-D3(BJ)": 3.14}, "dipole_e_Å": -0.16, "other_bonds_since_the_reactants": "Ga101–P121 and Ga104–Cl124 formed"}, {"state": "the path's start", "is": "no minimum, but the point from which DFT's free relaxation began, as the potential's search placed it", "energy_eV": -0.28, "lengths_Å": {"Cl122–Ga104": 3.82, "P121–O111": 3.75, "P121–Cl122": 2.07, "O111–Ga104": 1.73}}, {"state": "the path's end", "is": "a minimum", "energy_eV": -3.48, "lengths_Å": {"Cl122–Ga104": 2.26, "P121–O111": 1.56, "P121–Cl122": 4.3, "O111–Ga104": 1.91}, "bonded_neighbours_Å": {"Ga104": "O116 1.80, O98 1.82, O111 1.91, Cl122 2.26", "O111": "P121 1.56, Ga104 1.91", "P121": "O111 1.56, Cl124 2.06, Cl123 2.29", "Cl122": "Ga104 2.26, Ga102 2.38"}, "bader_charges_e": {"Ga104": 1.91, "O111": -1.48, "P121": 1.88, "Cl122": -0.56, "sum over the atoms from the gas": 0.27}, "gap_eV": {"r²SCAN+rVV10": 1.99, "HSE06-D3(BJ)": 3.18}, "dipole_e_Å": 0.19, "other_bonds_since_the_reactants": "Ga101–Cl123 and Ga102–Cl122 formed, and Ga85–O111 parted"}]}, "structures": {"about": "Positions in Å of the reacting groups and the atoms that hold them, with the vacuum along +z. The minima and saddles are r²SCAN+rVV10's. The slab is periodic in its plane, so two bonded atoms may be printed a cell apart.", "the path's start": "Ga85 1.56 9.99 12.35; O98 4.44 11.79 12.24; Ga101 1.47 13.30 13.44; Ga102 7.26 13.31 13.43; Ga104 4.30 10.44 13.48; O111 2.68 9.93 13.83; O116 5.83 9.57 13.77; P121 3.59 9.35 17.42; Cl122 4.15 11.33 17.19; Cl123 1.68 9.58 18.11; Cl124 4.57 8.90 19.17", "the path's end": "Ga85 1.41 9.99 12.12; O98 4.37 11.81 12.31; Ga101 1.41 13.12 13.66; Ga102 7.14 13.08 13.69; Ga104 4.73 10.89 13.84; O111 3.02 10.20 14.31; O116 5.88 9.51 13.68; P121 2.16 9.94 15.58; Cl122 5.96 11.93 15.41; Cl123 0.96 11.89 15.67; Cl124 3.44 10.36 17.13"}, "run_times": ["search for a molecule's low forms with the learned potential OrbMol-v2 (4 atoms): 13 s on 8 vCPUs (Intel Xeon).", "search for the step's paths with the learned potential PET-MAD and D3(BJ) (124 atoms): 4,763 s on 16 vCPUs (AMD EPYC).", "r²SCAN+rVV10 relaxation, with the learned potential PET-MAD choosing the steps, 9 runs (120 to 124 atoms): 42 to 264 s each on 16 vCPUs (AMD EPYC, Intel Xeon).", "r²SCAN+rVV10 single point, with a search for lower electronic states, 11 runs (120 to 124 atoms): 62 to 226 s each on 16 vCPUs (AMD EPYC, Intel Xeon).", "r²SCAN+rVV10 relaxation of a molecule in the DFT code, with the learned potential PET-MAD choosing the steps (4 atoms): 23 s on 8 vCPUs (AMD EPYC).", "r²SCAN+rVV10 single point of a molecule in the DFT code, with a search for lower electronic states (4 atoms): 28 s on 8 vCPUs (AMD EPYC).", "r²SCAN+rVV10 search for saddles and their ends in the DFT code, with the learned potential PET-MAD choosing the steps (124 atoms): 338 s on 16 vCPUs (AMD EPYC).", "search for the lowest product with the learned potential PET-MAD and D3(BJ) (124 atoms): 504 s on 16 vCPUs (AMD EPYC).", "rev-vdW-DF2 single point of a molecule in the DFT code, with a search for lower electronic states (4 atoms): 19 s on 8 vCPUs (Intel Xeon).", "RPBE single point of a molecule in the DFT code, with a search for lower electronic states (4 atoms): 11 s on 8 vCPUs (Intel Xeon).", "HSE06-D3(BJ) single point of a molecule in the DFT code, with a search for lower electronic states (4 atoms): 16 s on 8 vCPUs (AMD EPYC).", "ωB97M-V single point of a molecule in the DFT code, with a search for lower electronic states (4 atoms): 55 s on 8 vCPUs (Intel Xeon).", "rev-vdW-DF2 single point, with a search for lower electronic states (120 atoms): 48 s on 16 vCPUs (AMD EPYC).", "RPBE single point, with a search for lower electronic states (120 atoms): 41 s on 16 vCPUs (Intel Xeon).", "HSE06-D3(BJ) single point, with a search for lower electronic states (120 atoms): 16 s on one H200.", "ωB97M-V single point, with a search for lower electronic states (120 atoms): 949 s on 16 vCPUs (Intel Xeon).", "rev-vdW-DF2 single points on 2 structures in the DFT code, with a search for lower electronic states (124 atoms): 109 s on 16 vCPUs (AMD EPYC).", "RPBE single points on 2 structures in the DFT code, with a search for lower electronic states (124 atoms): 117 s on 16 vCPUs (Intel Xeon Platinum 8488C).", "HSE06-D3(BJ) single points on 2 structures in the DFT code, with a search for lower electronic states (124 atoms): 1,424 s on 16 vCPUs (Intel Xeon).", "ωB97M-V single points on 2 structures in the DFT code, with a search for lower electronic states (124 atoms): 3,720 s on 16 vCPUs (Intel Xeon).", "r²SCAN+rVV10 force constants by finite differences in the DFT code, 3 runs (120 to 124 atoms): 250 to 913 s each on 16 vCPUs (AMD EPYC, Intel Xeon, Intel Xeon 6975P-C).", "r²SCAN+rVV10 force constants by finite differences in the DFT code (4 atoms): 55 s on 8 vCPUs (AMD EPYC)."]}